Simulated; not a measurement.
{"property": "capture of carriers at a defect's level", "host": "Hf₀.₅Zr₀.₅O₂ in hafnia's polar orthorhombic form, with Hf and Zr in alternate (001) planes", "formula": "HfZrO4", "space_group": "Pc", "defect": "Si on a site of Hf next to W on a site of Hf", "symbol": "Si_Hf–W_Hf", "level": "(+1/0)", "series": ["Capture at the levels of Si_Hf–W_Hf in Hf₀.₅Zr₀.₅O₂ in hafnia's polar orthorhombic form, with Hf and Zr in alternate (001) planes", "Capture at the (+1/0) level of Si_Hf in Hf₀.₅Zr₀.₅O₂ in hafnia's polar orthorhombic form, with Hf and Zr in alternate (001) planes, alone and with a neighbouring defect", "Capture at the (+1/0) level of W_Hf in Hf₀.₅Zr₀.₅O₂ in hafnia's polar orthorhombic form, with Hf and Zr in alternate (001) planes, alone and with a neighbouring defect"], "method": "Every value is calculated by DFT, and not measured, in our plane-wave PAW DFT code. Each is under its method's name: the screened hybrid HSE06; DD-r²SCAN, which is r²SCAN with a share of 1/ε∞ = 0.205 of unscreened exact exchange; the middle-range hybrid HISS; or plain r²SCAN, whose gap is too narrow. The cell has 144 sites, on r²SCAN's lattice, with one mean-value k-point and smooth cutoffs centred on 510 eV (HSE06 and HISS) and 540 eV (DD-r²SCAN and r²SCAN). Each charge's start came from a search of many sites, shapes and spins in r²SCAN and HSE06, on an earlier build. HSE06 relaxed those starts. To find two states that a downhill path joins, one charge's structure is then given the other charge and relaxed. Each method relaxed both states at those spins, and followed each along the line through the minima, with closed shells kept unpolarised. Lower electronic states were searched for at both minima's structures, and not at the other points. The points take a looser SCF tolerance than the default, which moved a test's energy by under 0.2 meV. Where the carrier leaves its orbital on the defect, the difference of the two curves is extended as a straight line. Levels have Kumagai and Oba's correction (Phys. Rev. B 89, 195205), and count from that method's own band edges. The ions beyond the cell are added, as a second vibration that a point charge displaces, to the relaxation energies, Huang–Rhys factors, light, barriers and cross-sections. Cross-sections follow Alkauskas, Yan and Van de Walle (Phys. Rev. B 90, 075202), on each method's anharmonic curves. All take HSE06's electron–phonon coupling with the bands within 26 meV of the edge, uncorrected for the cell's charge, and a point charge's Sommerfeld factor at HSE06's harmonic mean mass. That analysis is by our own code. There is no spin–orbit coupling, dispersion term, vibrational entropy or narrowing of the gap by vibrations.", "lab_check": {"result": "This kind missed most of the marks that were set before it was compared with measurements. Only its levels passed. The figures are HSE06's, mostly for Si, Ge and GaN, and no gate oxide or silicon nitride was checked.", "levels": "Passed in HSE06 and DD-r²SCAN, and missed in the other two. 55 of 57 were found, and missed by 0.13 eV on average (10% of the gap), and by up to 0.67. DD-r²SCAN's missed by 0.13, HISS's by 0.18 and r²SCAN's by 0.28. Differences within a host missed by 0.14 eV, which is 90% of their mean size, though those over 0.2 eV had the right sign in 93% of pairs. The only three in oxides (Ga₂O₃ and ZnO) were all about 0.4 eV too shallow (34 to 71% of their depth). HSE06's gaps of GaN and AlN are 8% too narrow, and the other hybrids' 5 to 16% too wide. Oxides' gaps may be further off.", "relaxation_energies": "Missed. 20 were too large by 0.17 eV on average (53% of the measured mean), as an offset and not a factor, and the other hybrids' were larger still. In GaN about 0.07 eV of that comes from how the measured ones are defined. Changes within a host were good to 28%, and those over 0.1 eV had the right sign in 96% of pairs. Ten phonon energies were 37% too low, largely as they leave out the ions beyond the cell.", "light": "Missed. All 16 energies were too low, by 0.45 eV on average (17%; DD-r²SCAN's missed by 12% and HISS's by 11%) and by up to 1.3 in ZnO, though changes over 0.2 eV within a host all had the right sign. Ten widths in GaN were within 11% on average, but their order was unreliable.", "cross_sections": "Missed badly. 30 of 44 got a value. The 16 that release under three times their relaxation energy were off by a median factor of 10, and by up to 10⁵. The other 14 were off by a median factor of about 6,000, and by up to 10¹⁰ or more, nearly all too low, as were all 7 at attractive centres.", "barriers": "Missed. The cross-sections' own had a value for only 11, which missed by 0.02 eV on average, or as much as their size. Of the 16 classical barriers on the curves, 8 were under 0.1 eV, and the rest were 0.12 to 2.3 eV. So a high barrier or a small cross-section here doesn't show that the real capture is slow."}, "known_error": "A random sample, of 69 levels of 25 defects, was repeated in HSE06 in a cell about twice as large, at one k-point. In gaps over 2 eV the levels moved by 0.3% of the gap on average, the relaxation energies by 1.5% of their mean and the barriers by 5% of theirs. In narrower gaps those were 1.3%, 7% and 27%, the last mostly in a few cases. Cross-sections typically moved under twofold, but at worst by over 10⁵ (in Ge). By the later, fuller set of those repeats, about one in nine distances between the minima, and one in seven Huang–Rhys factors, moved by 10% or more. Searching 26 crossings in all coordinates changed their barriers by about 20% of their mean, and lowered 5 by over 0.1 eV. In a small cell, VASP's HSE06 repeated 172 sums of the two relaxation energies to 0.3% of their mean in the wider gaps, and to 0.5% in the narrower. In one more it ended in another electronic state, and was 55% higher. A barrier that rests on an extended curve is rough. Searching 61 defects again, with three times the random moves, found a lower state at 7 of their 183 stable charges (4%).", "definitions": "Q is the mass-weighted distance along the straight line from the higher charge's minimum (x = 0) to the lower's (x = 1). A charge's relaxation energy is its energy at the other's structure above its own minimum. Its phonon energy is from the cell's curvature along Q about that minimum, and its Huang–Rhys factor counts the phonons in its relaxation. A barrier on the curves is the least classical energy at which the two states meet, with the carrier at its band's edge. Tunnelling or a crossing off the line can make a real activation energy far lower, and a repulsive centre's field adds to it. Marcus's is (released − λ)²/4λ, for the mean relaxation energy λ, where the two are within twofold. A capture is inverted if it releases more than the final charge's relaxation energy. Light's energies are vertical ones, between the level and that band's edge. They're given where they lie in the gap and both charges keep the carrier on the defect, and don't show that it glows. A width is at half height, for a Gaussian. It takes one vibration along the line for all those in the cell, and so is narrower than they would give wherever soft and stiff ones both take part. A cross-section is for direct capture by many phonons alone, into one final structure, and is the coefficient over √(3kT/m), with the density-of-states mass. It leaves out capture through excited or hydrogen-like states, other vibrations, Auger capture and light, so a real one can be far larger. The carrier is taken to be in its band, though many oxides trap holes by themselves. A host's atom between the sites, with an empty site beside it, has sometimes just swung aside by about 1 Å, with its bonds whole. A small v is a vacancy.", "notes_with_values_in_HSE06_unless_they_name_another_method": ["In this host HSE06 traps a hole with no defect, about 0.35 eV from its band's edge. So a defect binds one only by as much as its level is deeper than that."], "band_gap_eV": {"HSE06": 5.62, "DD-r²SCAN": 6.33, "HISS": 6.49, "r²SCAN": 4.47}, "level_above_valence_band_eV": {"HSE06": 3.86, "DD-r²SCAN": 4.13, "HISS": 4.34, "r²SCAN": 3.17}, "distance_between_the_minima_u½Å": {"HSE06": 1.44, "DD-r²SCAN": 1.5, "HISS": 1.56, "r²SCAN": 1.42}, "longest_move_of_an_atom_Å": {"HSE06": 0.11, "DD-r²SCAN": 0.12, "HISS": 0.13, "r²SCAN": 0.11}, "part_of_each_relaxation_energy_from_ions_beyond_the_cell_eV": 0.29, "states": [{"charge": 1, "net_spin_μB": 1, "structure_in_HSE06": "One Si lies 0.65 Å from a 7-fold site of Hf, with 4 O at 1.64 to 1.69 Å. One W lies on a 7-fold site of Hf, with 7 O at 1.87 to 2.36 Å. Those two atoms are 4.15 Å apart.", "relaxation_energy_eV": {"HSE06": 0.9, "DD-r²SCAN": 0.93, "HISS": 0.99, "r²SCAN": 0.81}, "phonon_energy_meV": {"HSE06": 51, "DD-r²SCAN": 50, "HISS": 51, "r²SCAN": 47}, "Huang_Rhys_factor": {"HSE06": 15.0, "DD-r²SCAN": 16.0, "HISS": 17.0, "r²SCAN": 15.0}}, {"charge": 0, "net_spin_μB": 2, "structure_in_HSE06": "One Si lies 0.65 Å from a 7-fold site of Hf, with 4 O at 1.64 to 1.69 Å. One W lies on a 7-fold site of Hf, with 7 O at 1.97 to 2.37 Å. Those two atoms are 4.15 Å apart.", "relaxation_energy_eV": {"HSE06": 0.87, "DD-r²SCAN": 0.92, "HISS": 0.99, "r²SCAN": 0.77}, "phonon_energy_meV": {"HSE06": 49, "DD-r²SCAN": 48, "HISS": 49, "r²SCAN": 45}, "Huang_Rhys_factor": {"HSE06": 16.0, "DD-r²SCAN": 17.0, "HISS": 18.0, "r²SCAN": 14.0}}], "electron_capture": {"reaction": "Si_Hf–W_Hf(+1) + e⁻ → Si_Hf–W_Hf(0)", "centre": "attractive", "energy_released_eV": {"HSE06": 1.76, "DD-r²SCAN": 2.2, "HISS": 2.16, "r²SCAN": 1.3}, "barrier_rests_on_an_extended_curve_in": "r²SCAN", "barrier_on_the_curves_eV": {"HSE06": 0.25, "DD-r²SCAN": 0.5, "HISS": 0.37, "r²SCAN": 0.1}, "Marcus's_barrier_eV": {"HSE06": 0.21, "DD-r²SCAN": 0.44, "HISS": 0.34, "r²SCAN": 0.08}, "emitted_light_eV": {"HSE06": 0.88, "DD-r²SCAN": 1.28, "HISS": 1.17, "r²SCAN": 0.53}, "its_width_at_0_K_eV": {"HSE06": 0.53, "DD-r²SCAN": 0.55, "HISS": 0.57}, "absorbed_light_that_frees_the_carrier_eV": {"HSE06": 2.65, "DD-r²SCAN": 3.14, "HISS": 3.15, "r²SCAN": 2.11}, "doubts_on_the_cross_section": "With the coupling at Si_Hf–W_Hf(+1) instead, HSE06 gives 7.7e-18 cm². An attractive centre often captures much faster through its hydrogen-like states.", "direct_multiphonon_cross_section_at_300_K_cm²": {"HSE06": 2.3e-16, "DD-r²SCAN": 3e-18, "HISS": 2.3e-17, "r²SCAN": 4e-15}, "its_range_among_the_hybrids_in_decades": 1.9, "in_HSE06": {"coupling_eV_per_u½Å": 0.022, "coupling_taken_at": "Si_Hf–W_Hf(0)", "Sommerfeld_factor_at_300_K": 9.2, "coefficient_at_300_K_cm³_per_s": 2e-09, "cross_section_cm²": {"150 K": 2.6e-16, "450 K": 3.3e-16}, "its_activation_energy_near_300_K_eV": 0.01}}, "hole_capture": {"reaction": "Si_Hf–W_Hf(0) + h⁺ → Si_Hf–W_Hf(+1)", "centre": "neutral", "energy_released_eV": {"HSE06": 3.86, "DD-r²SCAN": 4.13, "HISS": 4.34, "r²SCAN": 3.17}, "barrier_on_the_curves_eV": {"HSE06": "over 2.5", "DD-r²SCAN": "over 2.5", "HISS": "over 2.5", "r²SCAN": 1.77}, "Marcus's_barrier_eV": {"HSE06": "over 2.5", "DD-r²SCAN": "over 2.5", "HISS": "over 2.5", "r²SCAN": 1.79}, "emitted_light_eV": {"HSE06": 2.97, "DD-r²SCAN": 3.19, "HISS": 3.35, "r²SCAN": 2.36}, "its_width_at_0_K_eV": {"HSE06": 0.54, "DD-r²SCAN": 0.55, "HISS": 0.56, "r²SCAN": 0.52}, "absorbed_light_that_frees_the_carrier_eV": {"HSE06": 4.74, "DD-r²SCAN": 5.05, "HISS": 5.33, "r²SCAN": 3.94}, "doubts_on_the_cross_section": "In HSE06 the capture releases over three times its relaxation energy, where one vibration gives far too little, and other routes usually take over.", "direct_multiphonon_cross_section_at_300_K_cm²": {"HSE06": "under 1e-24", "DD-r²SCAN": "under 1e-24", "HISS": "under 1e-24", "r²SCAN": "under 1e-24"}, "in_HSE06": {"coupling_eV_per_u½Å": 0.0056, "coupling_taken_at": "Si_Hf–W_Hf(+1)", "Sommerfeld_factor_at_300_K": 1.0}}, "agreement_between_methods": {"the_level_lies": {"in the gap's upper half": "HSE06, DD-r²SCAN, HISS and r²SCAN"}, "the_lower_barrier_on_the_curves_is": {"the electron's": "HSE06, DD-r²SCAN, HISS and r²SCAN"}, "the_electron's_capture_is": {"inverted": "HSE06, DD-r²SCAN, HISS and r²SCAN"}, "the_hole's_capture_is": {"inverted": "HSE06, DD-r²SCAN, HISS and r²SCAN"}, "range_of_λ_among_the_hybrids_as_percent_of_its_mean": 11}, "atoms_in_HSE06": {"orbital_that_takes_the_carrier": "By Löwdin's projections at x = 0.5 and one k-point, which can make like atoms differ, it has 68% on W1 (mostly d) and 6% on O5 (mostly p), and 1% on the half of the atoms that is furthest from the defect.", "bonds_and_near_distances_that_change_most_Å_from_+1_to_0": ["O5–W1 1.867 → 1.969", "O6–W1 1.967 → 2.056", "Zr2–O6 2.218 → 2.135", "Hf2–O6 2.186 → 2.106", "Zr1–O5 2.083 → 2.012", "Hf1–O4 2.837 → 2.770"], "columns": "atom | place at x = 0, in Å from the defect's middle | move to x = 1, in Å | moments at x = 0 and 1, in μB | Bader charges likewise", "nearest_atoms": ["Si1 | 1.50 1.43 -0.12 | 0.00 -0.01 0.01 | 0.00 0.00 | 3.28 3.27", "W1 | -1.50 -1.43 0.12 | -0.01 0.00 0.02 | 0.76 1.51 | 2.91 2.52", "O1 | 0.32 2.39 -0.71 | 0.01 0.01 0.01 | 0.00 0.00 | -1.56 -1.56", "O2 | 2.90 2.09 -0.72 | 0.00 0.00 0.00 | 0.00 0.00 | -1.53 -1.53", "O3 | 1.66 1.85 1.50 | 0.01 0.00 0.00 | 0.00 0.00 | -1.55 -1.55", "O4 | 1.76 0.04 -1.04 | 0.05 -0.01 0.01 | 0.00 0.00 | -1.54 -1.54", "O5 | -0.81 -0.42 -1.30 | 0.07 0.09 -0.01 | 0.01 0.06 | -1.21 -1.26", "O6 | -2.41 -2.99 -0.66 | -0.03 -0.09 0.00 | 0.05 0.06 | -1.32 -1.34", "O7 | -0.99 -2.45 1.74 | 0.03 -0.02 0.05 | 0.00 0.02 | -1.31 -1.33", "O8 | -2.89 -0.54 1.31 | -0.05 0.04 0.01 | 0.03 0.05 | -1.33 -1.35", "O9 | -0.37 -0.13 1.29 | 0.02 0.02 0.03 | 0.03 0.04 | -1.29 -1.30", "O10 | 0.18 -2.45 -0.59 | -0.01 -0.04 -0.06 | 0.02 0.03 | -1.32 -1.33", "O11 | -3.21 -0.41 -1.16 | 0.01 -0.01 -0.02 | 0.01 0.01 | -1.33 -1.34", "O12 | 2.50 -0.55 1.42 | 0.00 0.00 0.01 | 0.00 0.00 | -1.34 -1.34", "Zr1 | -1.86 0.94 -2.46 | 0.03 -0.03 0.01 | 0.01 0.02 | 2.75 2.73", "Zr2 | -1.79 -4.11 -2.47 | -0.01 0.03 0.03 | 0.01 0.02 | 2.74 2.74", "Hf1 | 3.82 -1.49 0.17 | -0.01 0.01 -0.01 | 0.00 0.00 | 2.77 2.76", "Hf2 | -4.14 -4.10 0.09 | 0.02 0.00 -0.01 | 0.01 0.02 | 2.78 2.77"]}, "curves_in_HSE06": {"columns": "x | Q in u½Å | the cell's energy in eV above its own minimum, of Si_Hf–W_Hf(+1) | of Si_Hf–W_Hf(0). Brackets mark a point that the curve leaves out, as one charge's electrons are changing their state there or before it, and a dash one that wasn't obtained.", "points": ["-1.93 | -2.77 | 2.610 | –", "-1.44 | -2.06 | 1.410 | –", "-0.95 | -1.37 | 0.609 | (2.177)", "-0.47 | -0.68 | 0.146 | 1.271", "0.00 | 0.00 | 0.000 | 0.589", "0.25 | 0.36 | 0.039 | 0.331", "0.50 | 0.72 | 0.156 | 0.147", "0.75 | 1.08 | 0.347 | 0.037", "1.00 | 1.44 | 0.610 | 0.000", "1.49 | 2.14 | 1.324 | 0.138", "2.02 | 2.90 | 2.385 | 0.597", "2.57 | 3.69 | 3.774 | 1.396", "3.15 | 4.52 | 5.556 | 2.595"]}, "repeats": {"HSE06_in_96_sites_at_one_k_point": {"note": "An atom ended 0.5 Å from its start.", "level_above_valence_band_eV": 3.95, "distance_u½Å": 1.93, "relaxation_energies_eV": [1.04, 0.98], "barriers_eV": {"electron": 0.15}, "sum_of_that_cell's_own_two_relaxation_energies_at_those_structures_eV": {"HSE06 in our DFT code": 1.359, "HSE06 in VASP 6.6.1, at 600 eV": 1.362, "the RPA on HSE06's orbitals, in our DFT code, for which one k-point is rough, above all in a narrow gap": 1.342}}, "HSE06_in_312_sites_at_one_k_point": {"level_above_valence_band_eV": 3.86, "distance_u½Å": 1.47, "relaxation_energies_eV": [0.89, 0.87], "barriers_eV": {"electron": 0.25, "hole": "over 2.5"}, "cross_sections_at_300_K_cm²": {"electron": 1.3e-16, "hole": "under 1e-24"}}, "electron's_barrier_in_HSE06_by_a_search_in_all_coordinates_eV": "0.24, by extrapolation"}, "host_crystal": {"primitive_cell_Å": ["0.0000 5.0511 0.0000", "-0.0077 0.0000 5.0781", "5.2654 0.0000 -0.0080"], "supercell_matrix": [[-2, 1, -1], [1, -2, -1], [-1, -2, 1]], "nearest_image_Å": 12.5, "means_over_directions_in_r²SCAN": {"optical_permittivity": 4.88, "static_permittivity": 23.6, "mean_longitudinal_optical_phonon_meV": 83}, "masses_of_one_band_and_valley_in_HSE06": {"electron": {"density_of_states": 1.8, "harmonic_mean": 1.8}, "hole": {"density_of_states": 2.5, "harmonic_mean": 1.7}}}, "run_times": ["HSE06 relaxation and search for lower electronic states in our DFT code, 3 runs (144 atoms): 39 to 45 s each on one H100.", "HSE06 in our DFT code: both charges' relaxations, the points of both curves, and the searches for lower electronic states, 3 runs (96 to 312 atoms): 202 to 1,081 s each on one H100.", "HSE06 relaxation of the perfect supercell, and band edges in the primitive cell, in our DFT code, 2 runs (96 to 144 atoms): 12 to 24 s each on one H200.", "HSE06 electron–phonon couplings with the band edges in our DFT code, 2 runs (144 to 312 atoms): 189 to 958 s each on one H100.", "DD-r²SCAN in our DFT code: both charges' relaxations, the points of both curves, and the searches for lower electronic states (144 atoms): 398 s on one H100.", "DD-r²SCAN relaxation of the perfect supercell, and band edges in the primitive cell, in our DFT code (144 atoms): 24 s on one H200.", "HISS in our DFT code: both charges' relaxations, the points of both curves, and the searches for lower electronic states (144 atoms): 379 s on one H100.", "HISS relaxation of the perfect supercell, and band edges in the primitive cell, in our DFT code (144 atoms): 34 s on one H200.", "r²SCAN in our DFT code: both charges' relaxations, the points of both curves, and the searches for lower electronic states (144 atoms): 1,656 s on 32 vCPUs (AMD EPYC 9755).", "r²SCAN relaxation of the perfect supercell, and band edges in the primitive cell, in our DFT code (144 atoms): 17 s on 32 vCPUs (AMD EPYC).", "HSE06 relaxation of the perfect supercell, and band edges in the primitive cell, in our DFT code (312 atoms): 29 s on one H100.", "HSE06 search for the two states' crossing in all coordinates, in our DFT code (144 atoms): 598 s on one H100.", "two points in the RPA on HSE06's orbitals in our DFT code, in the small cell, 2 runs (96 atoms): 401 to 1,024 s each on one H100."]}